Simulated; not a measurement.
{"formula": "Ni2B", "space_group": "I4/mcm", "property": "relaxed structure and ground state", "method": {"name": "r²SCAN0", "program": "dft", "in_general": "The crystal is relaxed with density functional theory in a plane-wave PAW code, using r²SCAN0, a hybrid of r²SCAN with a quarter of exact exchange, with spin. DFT starts from a learned potential's guess (PET-MAD or PET-OMat) where that lies near the starting structure, and from the starting structure too where the guess goes far. A few collinear magnetic orders are tried wherever a moment survives, and the relaxation keeps the starting symmetry unless such an order lowers it. All this is at 0 K, for perfectly ordered crystals, without zero-point energy, spin–orbit coupling, a Hubbard U or long-range dispersion forces. Here r²SCAN relaxes each crystal first and searches its magnetic orders. r²SCAN0 then relaxes it again on a coarser k-mesh, and its energy is corrected to the usual mesh by the change that r²SCAN shows between the two. In HSE06, where we tested it, that leaves an error of about 2 meV per atom in an insulator, and up to 20 in a metal. Where both functionals give a crystal no moments and a gap of over 0.15 eV, and r²SCAN shows that the coarser mesh displaces its structure, that is corrected in the same way.", "caveats": ["Elemental Ni's magnetic order and energy are in doubt, since its d orbitals have several states. In our tests in HSE06, a ferromagnet of lower symmetry lay 0.05 eV per atom below the cubic one that was compared."]}, "notes": ["r²SCAN0 began from r²SCAN's result, and ran on a coarser k-mesh. Its energy is corrected to the usual mesh by the change that r²SCAN shows between the two, which in a metal leaves it uncertain by 5 to 20 meV per atom.", "Elemental Ni's magnetic order and energy are in doubt, since its d orbitals have several states. In our tests in HSE06, a ferromagnet of lower symmetry lay 0.05 eV per atom below the cubic one that was compared."], "values": {"volume_Å3_per_atom": 8.32, "density_g_per_cm3": 8.53, "formation_energy_eV_per_atom": -0.101, "band_gap_eV": 0.0, "magnetic_order": "none"}, "structure": {"cell": {"a": 4.864, "c": 4.221}, "sites": [["Ni", "8h", 0.1701, 0.6701, 0], ["B", "4a", 0, 0, 0.25]], "relaxed_in": "r²SCAN0", "starting_structure": "a measured one from the Crystallography Open Database", "before_relaxation": {"space_group": "I4/mcm", "cell": {"a": 4.991, "c": 4.247}, "sites": [["Ni", "8h", 0.1677, 0.6677, 0], ["B", "4a", 0, 0, 0.25]]}}, "measured": ["Measured at an unlisted temperature: a = 4.991 Å and c = 4.247 Å (Havinga et al., Journal of the Less Common Metals, 1972; COD 1511265). The relaxed volume is 5.6% smaller. In the measured cell, the relaxed fractional coordinates put every atom within 0.02 Å of its measured place."], "notes_on_the_results": {"notes": ["Relaxed Ni₂B: space group I4/mcm, 6 atoms in the primitive cell, 8.32 Å³ per atom, 8.53 g/cm³", "Neighbours: Ni has 4 B at 2.09 Å and 11 Ni at 2.34 to 2.68 Å. B has 8 Ni at 2.09 Å and 2 B at 2.11 Å.", "Formation energy: −0.101 eV per atom, from fcc Ni (space group Fm-3m, antiferromagnetic in the lowest state that our search found in r²SCAN0, unlike the real metal) and α-rhombohedral B (space group R-3m).", "Magnetism: no moments. No lower state with moments came from a search in r²SCAN, or from a start with high spins in r²SCAN0.", "r²SCAN had relaxed the crystal to 8.53 Å³ per atom.", "Band gap (r²SCAN0): none, so it is a metal."]}, "run_times": {"this_calculation": ["r²SCAN single point, 14 runs: from 5 s (6 atoms, 9×9×9 k-mesh, light settings) to 15 s (12 atoms, 360 k-points, spin-polarised, light settings) on 4 vCPUs (AMD EPYC), summing to 2.1 min.", "r²SCAN relaxation (6 atoms, 9×9×9 k-mesh, 9 steps): 11 s on 4 vCPUs (AMD EPYC).", "r²SCAN0 single point, 3 runs (6 atoms, 6×6×6 k-mesh): from 35 s to 48 s (spin-polarised) on 16 vCPUs (AMD EPYC), summing to 2.1 min.", "r²SCAN0 relaxation (6 atoms, 6×6×6 k-mesh, 8 steps): 2.4 min on 16 vCPUs (AMD EPYC).", "Together these used 82 vCPU-minutes."]}}